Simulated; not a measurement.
{"formula": "CdCN2", "space_group": "R-3m", "property": "Seebeck coefficient against doping and temperature", "of": {"carriers": "electrons"}, "method": {"name": "Boltzmann equation at a constant relaxation time, on r²SCAN's bands with spin–orbit coupling", "program": "The DFT code and BoltzTraP2 26.3.1"}, "notes": ["BoltzTraP2 interpolated the bands from 476 k-points that symmetry leaves distinct, and misses further points near the edges by about 1 meV.", "Each mass is that of one parabolic band with as many electrons and the same conductivity or Seebeck coefficient.", "The values without an axis are for grains of all orientations side by side.", "While one sign of carrier conducts, the coefficient depends on how the relaxation time changes with energy, and not on its length. The second set of values has scattering in proportion to the density of states, which in doped crystals missed measurements by more, nearly always falling short, and sometimes had the wrong sign.", "Doping only moves the Fermi level in the static crystal's bands, which is crude at 10²¹ per cm³. Phonon drag and polarons are left out, and whether the crystal can be so doped or so heated isn't calculated.", "The remaining notes are on the crystal's structure and ground state.", "The gap in r²SCAN is typically 20 to 30% too narrow, by our tests."], "caution": "Some of these results are doubtful; see the notes after them.", "values": {"net_doping_per_cm3": [1e+18, 1e+19, 1e+20, 1e+21], "seebeck_coefficient_microvolt_per_K": {"300 K": [-496, -307, -162, -54], "600 K": [-638, -441, -255, -102], "900 K": [-704, -506, -312, -140]}, "seebeck_coefficient_with_scattering_by_density_of_states_microvolt_per_K": {"300 K": [-390, -200, -66, -32], "600 K": [-522, -326, -158, -62], "900 K": [-604, -408, -223, -88]}, "seebeck_coefficient_by_axis_microvolt_per_K": {"a": {"300 K": [-489, -300, -155, -52], "600 K": [-629, -432, -248, -97], "900 K": [-695, -498, -304, -133]}, "c": {"300 K": [-511, -322, -175, -57], "600 K": [-652, -455, -267, -108], "900 K": [-717, -519, -324, -150]}}, "conductivity_over_relaxation_time_1e18_per_ohm_m_s": {"300 K": [0.041, 0.41, 4.0, 38], "600 K": [0.039, 0.39, 3.9, 37], "900 K": [0.038, 0.38, 3.8, 36]}, "conductivity_over_relaxation_time_by_axis_1e18_per_ohm_m_s": {"a": {"300 K": [0.041, 0.41, 3.9, 33], "600 K": [0.037, 0.37, 3.6, 33], "900 K": [0.035, 0.35, 3.4, 31]}, "c": {"300 K": [0.04, 0.4, 4.3, 46], "600 K": [0.044, 0.44, 4.5, 46], "900 K": [0.045, 0.45, 4.5, 46]}}, "fermi_level_above_the_conduction_band_bottom_eV": {"300 K": [-0.07, -0.01, 0.08, 0.25], "600 K": [-0.22, -0.1, 0.03, 0.24], "900 K": [-0.4, -0.22, -0.03, 0.21]}, "conductivity_mass_in_electron_masses": {"300 K": [0.69, 0.69, 0.7, 0.75], "600 K": [0.72, 0.72, 0.72, 0.76], "900 K": [0.74, 0.74, 0.75, 0.78]}, "seebeck_mass_in_electron_masses": {"300 K": [1.0, 1.1, 1.5, 1.8], "600 K": [1.5, 1.5, 1.6, 1.8], "900 K": [1.7, 1.7, 1.7, 1.8]}, "highest_power_factor_over_relaxation_time_1e10_W_per_m_K2_s": {"300 K": 13, "600 K": 39, "900 K": 71}, "doping_at_that_power_factor_per_cm3": {"300 K": 3e+20, "600 K": 7e+20, "900 K": 1e+21}, "seebeck_coefficient_at_that_power_factor_microvolt_per_K": {"300 K": -101, "600 K": -123, "900 K": -140}, "gap_of_these_bands_eV": 2.77}, "structure": {"cell": {"a": 3.547, "c": 14.549}, "sites": [["Cd", "3a", 0, 0, 0], ["C", "3b", 0, 0, 0.5], ["N", "6c", 0, 0, 0.4156]], "relaxed_in": "r²SCAN", "starting_structure": "a measured one from the Crystallography Open Database"}, "ground_state": {"method": "r²SCAN", "program": "dft", "energy_above_hull_meV_per_atom": 0, "magnetic_order": "none"}, "notes_on_the_results": {"notes": ["The bands have a gap of 2.77 eV, against a gap of 2.78 eV without spin–orbit coupling.", "Within 0.3 eV of their bottom, the conduction bands have minima at Γ (one valley) and at the zone-boundary point k = (0.5, 0, 0.5) (3 valleys, 0.07 eV higher). Here k is in the reciprocal axes of the conventional cell. Valleys with a barrier of under 15 meV between them count as one.", "The highest power factor is sought among the dopings of 10¹⁷ to 10²¹ per cm³ that give the coefficient the carriers' own sign, and leave the Fermi level within 0.5 eV of the gap. At 900 K it is still rising at one of those limits."], "on_the_method": {"known_error": "In our only tests with gaps over 1 eV in r²SCAN, on three oxides and TiCoSb, whose gaps reach 2.2 eV, it fell short of all 14 measured coefficients, typically by a third."}}, "run_times": {"this_property": ["r²SCAN+SOC single point with band energies (4 atoms, 196 k-points, bands at 98 k-points): 9 s on 4 vCPUs (AMD EPYC).", "r²SCAN+SOC single point with band energies, 2 runs (4 atoms, 196 k-points): 6 s (bands at 171 k-points) and 8 s (bands at 239 k-points) on 16 vCPUs (AMD EPYC).", "BoltzTraP2, band interpolation and Boltzmann transport (4 atoms, 3 bands, 476 irreducible k-points): 10 s on 4 vCPUs (AMD EPYC).", "BoltzTraP2, band interpolation and search for valleys (4 atoms, 3 bands, 476 irreducible k-points): 8 s on 4 vCPUs (AMD EPYC).", "Together these used 5.5 vCPU-minutes."]}}